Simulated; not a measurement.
{"formula": "TiAgAl2", "space_group": "P4/mmm", "property": "orbital make-up of the electronic states", "method": {"name": "r²SCAN, with Löwdin's projections of the states", "program": "our DFT code", "known_error": "In our tests on 61 crystals, our DFT code and VASP agreed within 0.05 eV on a centre and 1 point on a share nine times in ten, but another choice of orbitals often changes a share by 10 to 60% of itself, and typically moves a centre by 0.1 eV, or by 0.3 for an early metal's d and 0.7 for a metal's p."}, "notes": ["Our DFT code projects the states on free atoms' orbitals, made orthogonal by Löwdin's method, and our own script averages over energy, so counts and shares are approximate.", "A shell's centre is the mean energy of the middle 80% of its filled states, over all its element's atoms, and its marks are the means around their 10% and 90% points. Its count includes its share of the bonds, so a formally empty shell has one too.", "Energies are from the Fermi level, and states are counted down to −12 eV, or −17 for Ti 3d and Al 3p. A shell may have gaps between its marks, so its centre is a mean and needn't be a level. Weight in a distant band can pull a mark far out, and the centre too.", "Densities of states are of both spins, and are converged to about 5%, except beside narrow peaks and in dips. Those at the Fermi level are averaged over about 0.1 eV, so beside a steep edge they take in its tail.", "The rest of the states lies in shells that aren't named, such as most elements' outer s, or in no orbital, as between the atoms. Most metals' empty p shells aren't projected on, so their neighbours' counts and shares take in part of that weight."], "values": {"filled_shells": {"Ti 3d": {"electrons_per_atom": 3.0, "centre_eV": -1.5, "lower_mark_eV": -3.9, "upper_mark_eV": -0.2}, "Ag 4d": {"electrons_per_atom": 9.7, "centre_eV": -6.02, "lower_mark_eV": -7.3, "upper_mark_eV": -4.6}, "Al 3p": {"electrons_per_atom": 2.4, "centre_eV": -3.58, "lower_mark_eV": -7.6, "upper_mark_eV": -0.9}}, "states_at_the_fermi_level_per_eV_per_atom": 0.54, "mean_states_per_eV_per_atom_in_ranges_from_the_fermi_level": {"−1.5 to 0 eV": 0.5, "−0.3 to 0 eV": 0.53, "0 to 0.3 eV": 0.43, "0 to 1.5 eV": 0.53}, "shares_at_the_fermi_level_percent": {"Ti 3d": 58, "Al 3p": 28, "Ag 4d": 3, "the rest": 11}, "states_at_the_fermi_level_per_eV_per_atom_of_its_element": {"Ti 3d": 1.27, "Ag 4d": 0.058, "Al 3p": 0.31}}, "structure": {"cell": {"a": 2.879, "c": 7.771}, "sites": [["Ti", "1a", 0, 0, 0], ["Ag", "1b", 0, 0, 0.5], ["Al", "2h", 0.5, 0.5, 0.2483]], "relaxed_in": "r²SCAN", "starting_structure": "a calculated one from the Alexandria database"}, "ground_state": {"method": "r²SCAN", "program": "our DFT code", "energy_above_hull_meV_per_atom": 89, "magnetic_order": "none"}, "notes_on_the_results": {"notes": ["Within 1.5 eV of the Fermi level the density of states, per eV and atom and averaged over about 0.1 eV, is highest (0.96) at +1.40 eV. Within 1.5 eV of the Fermi level it is lowest (0.30) at +0.65 eV."]}, "run_times": {"this_property": ["Our DFT code, r²SCAN single point with density of states (4 atoms, 720 k-points, 4,761-point k-mesh for the density of states): 28 s on 4 vCPUs (Intel Xeon)."]}}